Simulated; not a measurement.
{"formula": "MoIrPt", "space_group": "Imm2", "property": "Bader charges", "method": {"name": "r²SCAN, with Bader's analysis of the density", "program": "our DFT code", "known_error": "In our tests on over 100 crystals, our DFT code's and VASP's mean charges of an element differed by 0.01 e in the median, and by about 0.3 e at most, in perchlorates, where our DFT code's match a calculation with all the electrons."}, "notes": ["A Bader charge is not an oxidation state: in a salt it's usually smaller, and in an alloy it also counts how the atoms share the space.", "Our own script averages the atoms' charges, and gives any maximum of the density on a bond between two like atoms of a non-metal or metalloid to those atoms.", "Electrons between the atoms, as in an electride, count as an atom's unless the density has a maximum there.", "The values leave out spin–orbit coupling."], "values": {"mean_charges_e": {"Mo": 1.06, "Ir": -0.49, "Pt": -0.57}, "mean_basin_volumes_Å3": {"Mo": 12.3, "Ir": 16.1, "Pt": 16.2}}, "structure": {"cell": {"a": 2.744, "b": 3.895, "c": 8.35}, "sites": [["Mo", "2a", 0, 0, 0], ["Ir", "2a", 0, 0, 0.3449], ["Pt", "2a", 0, 0, 0.6715]], "relaxed_in": "r²SCAN", "starting_structure": "a calculated one from the Alexandria database"}, "ground_state": {"method": "r²SCAN", "program": "our DFT code", "energy_above_hull_meV_per_atom": 66, "magnetic_order": "none"}, "notes_on_the_results": {"notes": ["The remaining notes are on the crystal's structure and ground state.", "Spin–orbit coupling takes the ground state's density of states at the Fermi level from 0.61 to 0.73 per eV per atom."]}, "run_times": {"this_property": ["Our DFT code, r²SCAN single point with Bader charges (3 atoms, 4,608 k-points): 28 s on 4 vCPUs (AMD EPYC)."]}}